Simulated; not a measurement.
{"formula": "Tl2InVBr6", "space_group": "P-1", "property": "Bader charges", "method": {"name": "r²SCAN+U+rVV10 (U = 1 eV on V), with Bader's analysis of the density", "program": "our DFT code", "known_error": "In our tests on over 100 crystals, our DFT code's and VASP's mean charges of an element differed by 0.01 e in the median, and by about 0.3 e at most, in perchlorates, where our DFT code's match a calculation with all the electrons."}, "notes": ["A Bader charge is not an oxidation state: in a salt it's usually smaller, and in an alloy it also counts how the atoms share the space.", "Our own script averages the atoms' charges, and gives any maximum of the density on a bond between two like atoms of a non-metal or metalloid to those atoms.", "The values leave out spin–orbit coupling.", "The remaining notes are on the crystal's structure and ground state.", "In our tests on five chlorides and bromides, the gap in r²SCAN with a U was up to 1.5 eV too narrow.", "r²SCAN+U+rVV10 can choose the wrong magnetic order, or give one to a crystal that really has none.", "With a U, an order of the d orbitals can distort a crystal far more than it really does."], "caution": "The crystal's structure or ground state is in some doubt; see the notes after the results.", "values": {"mean_charges_e": {"Tl": 0.72, "In": 0.78, "V": 1.62, "Br": -0.64}, "mean_basin_volumes_Å3": {"Tl": 34.0, "In": 28.9, "V": 10.3, "Br": 35.4}}, "structure": {"cell": {"a": 7.239, "b": 7.323, "c": 7.355, "alpha": 67.32, "beta": 67.41, "gamma": 67.77}, "sites": [["Tl", "2i", 0.2501, 0.257, 0.2525], ["In", "1a", 0, 0, 0], ["V", "1h", 0.5, 0.5, 0.5], ["Br", "2i", 0.1821, 0.6871, 0.3636], ["Br", "2i", 0.3041, 0.6332, 0.8174], ["Br", "2i", 0.3696, 0.18, 0.6877]], "relaxed_in": "r²SCAN+U+rVV10 (U = 1 eV on V)", "starting_structure": "a calculated one from the Alexandria database"}, "ground_state": {"method": "r²SCAN+U+rVV10", "program": "our DFT code", "energy_above_hull_meV_per_atom": 117, "magnetic_order": "antiferromagnetic"}, "notes_on_the_results": {"notes": ["The remaining notes are on the crystal's structure and ground state.", "The crystal's relaxation began in space group R3 with 10 atoms in the primitive cell, and didn't keep that symmetry.", "The spins lie 7.2 Å or more apart and hardly couple, so they would be paramagnetic at all but the lowest temperatures."]}, "run_times": {"this_property": ["Our DFT code, r²SCAN+U+rVV10 single point with Bader charges (20 atoms, 72 k-points, spin-polarised): 1.8 min on 16 vCPUs (Intel Xeon)."]}}